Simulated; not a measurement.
{"series": "The residual resistivity of IrSi (MnP type) with defects, about 12 for each 100 of all the crystal's sites", "what_changes": "the defect", "about": "These values are gathered from the members' own records, and the series may have further members that aren't given here. A pair of members is compared in the methods that have both. The methods disagree on it if two put it in opposite orders, each by more than any stated margin, and it's otherwise too close to tell if one is within that margin. Signs are counted likewise. A percentage is null where the mean size is within the margin. Agreement between methods doesn't show that they're right.", "quantities": [{"quantity": "the residual resistivity, in µΩ·cm", "methods_and_checks": [{"for": ["Ir on sites of Si", "Si on sites of Ir", "vacancies on sites of Ir", "vacancies on sites of Si"], "about": "The Kubo–Greenwood formula on plane-wave DFT in VASP, with our own extrapolation from an added scattering rate η to none, in three random supercells of about 200 sites, with their atoms at rest after relaxations by a learned potential and then PBEsol. The cells' scatter leaves a value unsure by several per cent or more, in all the methods alike, so close members' order is unsure. We didn't calculate whether a crystal would hold so much disorder. We compared about 680 of our results with about 3 defects for each 100 sites, in PBEsol, with the dilute limit by another method and program, which they needn't match exactly. In hosts with ample carriers, about 530 defects with no spin gave a median of 0.99 times that limit, with four fifths between 0.78 and 1.22 times, and all between 0.3 and 2.5. Another 70 weak scatterers, whose limit is under 5 µΩ·cm, gave 0.8 to 2.3 times, and 34 that were run with spin 0.2 to 1.9. In semimetals and other hosts with few carriers, 46 gave 0.1 to 3.3 times. That leaves out the cases that we call unresolved and ten whose guests lay in another place, and no larger amount was compared. The functionals share these errors, so their spread is no bound on them. This method narrowly passed its lab check on crystals. r²SCAN (or PBEsol, for three with moments) was off by a factor of 1.32 on average, where our limit for passing is 1.35, against the measured residual resistivities of 21 crystals with 2 to 26% of vacancies or solutes. It gave 0.6 to 1.3 times the measured value, but 3.5 times for one nitride whose perfect crystal is unstable. It put in the right order all ten pairs that differ only in amount, and whose measured values differ by over 20%. None had interstitials or exchanged atoms, and none was of NiAl, TiN, Ru, Mo, Rh or Ir."}, {"for": ["O between the sites"], "about": "The Kubo–Greenwood formula on plane-wave DFT in VASP, with our own extrapolation from an added scattering rate η to none, in three random supercells of about 200 sites, with their atoms at rest after relaxations by a learned potential and then PBEsol. That potential alone chose the place between the sites. The cells' scatter leaves a value unsure by several per cent or more, in all the methods alike, so close members' order is unsure. We didn't calculate whether a crystal would hold so much disorder. We compared about 680 of our results with about 3 defects for each 100 sites, in PBEsol, with the dilute limit by another method and program, which they needn't match exactly. In hosts with ample carriers, about 530 defects with no spin gave a median of 0.99 times that limit, with four fifths between 0.78 and 1.22 times, and all between 0.3 and 2.5. Another 70 weak scatterers, whose limit is under 5 µΩ·cm, gave 0.8 to 2.3 times, and 34 that were run with spin 0.2 to 1.9. In semimetals and other hosts with few carriers, 46 gave 0.1 to 3.3 times. That leaves out the cases that we call unresolved and ten whose guests lay in another place, and no larger amount was compared. The functionals share these errors, so their spread is no bound on them. This method narrowly passed its lab check on crystals. r²SCAN (or PBEsol, for three with moments) was off by a factor of 1.32 on average, where our limit for passing is 1.35, against the measured residual resistivities of 21 crystals with 2 to 26% of vacancies or solutes. It gave 0.6 to 1.3 times the measured value, but 3.5 times for one nitride whose perfect crystal is unstable. It put in the right order all ten pairs that differ only in amount, and whose measured values differ by over 20%. None had interstitials or exchanged atoms, and none was of NiAl, TiN, Ru, Mo, Rh or Ir."}], "members": [{"member": "Ir on sites of Si", "note": "In our other runs, in r²SCAN and PBEsol, this crystal distorted throughout a point defect's cell, so part of the value may come from the host's own distortion. In the relaxation up to 15 of a cell's atoms on sites moved by over 0.6 Å, so many of its defects may have changed their form, and the name says only how they began. A cell changed its shape by 8%, which a film's surroundings might not allow. So it may no longer have the named structure.", "r²SCAN": 212.0, "PBEsol": 202.0, "LDA": 200.0}, {"member": "O between the sites", "note": "Above about 300 µΩ·cm, localisation and the functionals' too small gaps matter, so the true value may be far higher. In our other runs, in r²SCAN and PBEsol, this crystal distorted throughout a point defect's cell, so part of the value may come from the host's own distortion. A cell changed its shape by 4%, which a film's surroundings might not allow.", "r²SCAN": 473.0, "PBEsol": 422.0, "LDA": 417.0}, {"member": "Si on sites of Ir", "note": "Above about 300 µΩ·cm, localisation and the functionals' too small gaps matter, so the true value may be far higher. In our other runs, in r²SCAN and PBEsol, this crystal distorted throughout a point defect's cell, so part of the value may come from the host's own distortion. A cell changed its shape by 12%, which a film's surroundings might not allow. So it may no longer have the named structure.", "r²SCAN": 427.0, "PBEsol": 398.0, "LDA": 393.0}, {"member": "vacancies on sites of Ir", "note": "In r²SCAN and PBEsol the cells differ so much that the value is over 15% unsure. Above about 300 µΩ·cm, localisation and the functionals' too small gaps matter, so the true value may be far higher. In our other runs, in r²SCAN and PBEsol, this crystal distorted throughout a point defect's cell, so part of the value may come from the host's own distortion. A cell changed its shape by 6%, which a film's surroundings might not allow.", "r²SCAN": 635.0, "PBEsol": 556.0, "LDA": 542.0}, {"member": "vacancies on sites of Si", "note": "In our other runs, in r²SCAN and PBEsol, this crystal distorted throughout a point defect's cell, so part of the value may come from the host's own distortion. A cell changed its shape by 9%, which a film's surroundings might not allow. So it may no longer have the named structure.", "r²SCAN": 189.0, "PBEsol": 177.0, "LDA": 173.0}], "agreement": {"margin": 2.0, "all methods": {"on_each_member's_sign": {"agree": 5, "disagree": 0}, "on_each_pair's_order": {"agree": 10, "disagree": 0}}, "PBEsol against r²SCAN": {"on_each_member's_sign": {"agree": 5, "disagree": 0}, "on_each_pair's_order": {"agree": 10, "disagree": 0}, "mean_difference": -36.2, "mean_absolute_difference_as_percent_of_the_mean_size": 9.3, "mean_absolute_difference_in_changes_between_members_as_percent_of_their_mean_size": 15.4}, "LDA against r²SCAN": {"on_each_member's_sign": {"agree": 5, "disagree": 0}, "on_each_pair's_order": {"agree": 10, "disagree": 0}, "mean_difference": -42.2, "mean_absolute_difference_as_percent_of_the_mean_size": 10.9, "mean_absolute_difference_in_changes_between_members_as_percent_of_their_mean_size": 17.5}}}]}